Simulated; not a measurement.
{"formula": "Ca3MgGa3", "space_group": "Cmcm", "property": "electric field gradients and quadrupole couplings", "method": {"name": "r²SCAN", "program": "dft", "known_error": "In our tests on 74 crystals, 83 quadrupole couplings of various elements lay typically 10% from the measured ones, and within 25% four times in five, though small ones can be far off."}, "notes": ["The gradients are for atoms at rest. Vzz is the tensor's principal value of largest size. A coupling is the size of eQVzz/h, for the isotope's tabulated quadrupole moment Q (Stone, IAEA, INDC(NDS)-0833, 2021). A site's number counts its element's sites in the structure's order."], "caution": "Some of these results are doubtful; see the notes after them.", "values": {"sites": {"Ca1": {"Vzz_1e21_V_per_m2": 0.08, "asymmetry": 0.94, "isotope": "43Ca", "quadrupole_coupling_size_MHz": 0.077, "highest_NQR_line_MHz": 0.015}, "Ca2": {"Vzz_1e21_V_per_m2": -1.29, "asymmetry": 0.23, "isotope": "43Ca", "quadrupole_coupling_size_MHz": 1.27, "highest_NQR_line_MHz": 0.271}, "Mg": {"Vzz_1e21_V_per_m2": 2.14, "asymmetry": 0.05, "isotope": "25Mg", "quadrupole_coupling_size_MHz": 10.3, "highest_NQR_line_MHz": 3.09}, "Ga1": {"Vzz_1e21_V_per_m2": -3.7, "asymmetry": 0.27, "Vzz_axis": "along a", "isotope": "69Ga", "quadrupole_coupling_size_MHz": 15.3, "highest_NQR_line_MHz": 7.74}, "Ga2": {"Vzz_1e21_V_per_m2": 3.31, "asymmetry": 0.44, "Vzz_axis": "towards a neighbouring Ga", "isotope": "69Ga", "quadrupole_coupling_size_MHz": 13.7, "highest_NQR_line_MHz": 7.05}}}, "structure": {"cell": {"a": 4.521, "b": 11.071, "c": 14.325}, "sites": [["Ca", "4c", 0, 0.0068, 0.25], ["Ca", "8f", 0, 0.2879, 0.107], ["Mg", "4a", 0, 0, 0], ["Ga", "4c", 0, 0.7135, 0.25], ["Ga", "8f", 0, 0.4172, 0.5979]], "relaxed_in": "r²SCAN", "starting_structure": "a calculated one from the Alexandria database"}, "ground_state": {"method": "r²SCAN", "program": "dft", "energy_above_hull_meV_per_atom": 40, "magnetic_order": "none"}, "notes_on_the_results": {"notes": ["By Löwdin's projections, Ga1's p orbital along the axis of Vzz holds 0.98 electrons, and the two across it 0.82 each on average; Ga2's p orbital along the axis of Vzz holds 0.78 electrons, and the two across it 1.04 each on average. These counts move charge from anions to cations, so they compare only between sites with like neighbours, and to about 0.03 electron. In our tests such counts followed large changes of a gradient, but not always those of about 10%.", "At Ca1, Ca2 and Mg, a coarser mesh of k-points may change the gradient by up to a quarter, or by 0.04 × 10²¹ V/m² where it is small.", "Where the asymmetry is near 1, Vzz's sign and axis say little."]}, "run_times": {"this_property": ["r²SCAN single point with electric field gradients, 2 runs (14 atoms): 14 s (288 k-points) and 43 s (640 k-points) on 16 vCPUs (Intel Xeon).", "r²SCAN single point (14 atoms, 288 k-points): 19 s on 16 vCPUs (Intel Xeon).", "Together these used 20 vCPU-minutes."]}}